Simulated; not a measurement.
{"film": "amorphous Ga₂O₃", "defect": "one added H", "method": "Plane-wave PAW DFT in VASP 6.6.1, with the potentials In_d, Ga_d_GW, Zn, O and H, at 450 eV, in a periodic amorphous cell of about 72 metal atoms, made self-consistent at the one k-point (¼, ¼, ¼). Each run begins with a rough one in PBEsol, which in a charged cell gives a BRMIX warning, as it starts from neutral atoms. Every run is a single point at a structure that r²SCAN relaxed in our DFT code, in a cell that a learned potential had quenched. A defect's structure is a minimum from a search about one site. It needn't be the lowest there, nor its charge the stable one. The cell has one defect for about 100 O, and a uniform background cancels any charge. Its O are matched to the perfect film's by the least movement, which also names any vacant site, and a distance from the defect is from the nearest of that site and its H. r²SCAN and LAK are meta-GGAs, and HSE06 is a screened hybrid. A shift is a core electron's binding energy, as XPS sees it, less its element's mean in the perfect cell. An initial-state shift has no hole, and is that of the depth of r²SCAN's 1s level, for the metals too. A shift with the hole comes from the cost in total energy of taking an electron from one atom's O 1s, In 3d, Ga 2p or Zn 2p shell and out of the cell, while the valence electrons relax, without spin, and the atoms and the other core electrons are held. That cost less the 1s level's depth is set against its mean over eight O, or two atoms of that metal, drawn at random from the perfect cell, and the difference is added to the initial-state shift. A defect's cell is aligned with the perfect one on the levels of the half of the atoms that lie furthest from the defect. The atoms described are any hydroxyl's O, the nearest metal to any H on metal and, where electrons are trapped, the nearby metal or pair of metals whose spheres gain most s electrons in r²SCAN. Beside an H, those must also match the metals that hold the electrons in our DFT code. If that leaves no O or no metal, the most changed one is added, which is that within 4 Å whose 1s level the defect moves most, up or down. In, Ga and Zn count as bonded to O within 2.65, 2.35 and 2.5 Å, and to H within 2.45, 2.2 and 2.25, and H to O within 1.3.", "film's_making": "The film is modelled by 8 cubic, periodic and stoichiometric cells of 180 atoms, with no surface and no hydrogen of their own. A learned potential cooled each from a melt, at 10 K/ps from 1,900 to 700 K, at no pressure. r²SCAN relaxed the cells to zero pressure, though a cube keeps a shear stress of about 1 GPa, and aged them: it put a vacancy (neutral, and +2) or a proton at each O, or a hydride beside each metal atom, relaxed, undid that and relaxed again, and kept any form that was over 0.04 eV lower with no O–O or metal–metal bond. A wider search can still find lower ones. A sputtered or ALD film isn't made so, and its structure may differ.", "known_errors": "An initial-state shift can have the wrong sign beside a defect: in our first 450 or so defects, r²SCAN's hole added 0.4 to 1.0 eV at a hydroxyl, and took 0.3 to 1.0 eV from a metal with trapped electrons, 0.2 ± 0.1 from a hydride's metal and 0.1 ± 0.2 from an O beside a vacancy. Beside a charged defect that was alone, with no free carriers, the shifts would be roughly 0.2 eV higher for each positive charge and lower for each negative one, which can be 100% of them, and that isn't added. The few drawn atoms leave the zero of the shifts with a hole unsure by about 0.04 eV, or 8% of a shift of 0.5 eV. In five defects' cells, a cutoff of 600 eV or four k-points moved r²SCAN's shifts by at most 0.01 eV, or 2% of their mean size. Between gases, such shifts were within about 5% of those of PySCF with all electrons, though each metal had only two or three gases. No larger cell was tried, and no second code has repeated a film.", "lab_check": "Against hydroxyls' measured O 1s shifts in eight crystalline hydroxides and oxyhydroxides, r²SCAN's were 14% (0.16 eV) off on average, mostly too small, which passes our bar of 25%. LAK's and HSE06's were 12% off. In amorphous InGaZnO₄, ZnGa₂O₄ and ZnAl₂O₄, seven separations of O 1s from a metal's line, less the same in that metal's own oxide, were 92% (0.23 eV) off in r²SCAN, which misses that bar, though the sources themselves scatter by 0.1 to 0.3 eV. The shifts of metal–metal bonds in GaSe and InSe had the right sign and were 33% too small, but are too few for a test. No shift at a vacancy or a hydride was checked.", "series": "XPS shifts: added H atoms in amorphous Ga₂O₃", "cell": {"name": "cell 5, site 136", "atoms_with_no_defect": "Ga72 O108", "side_Å": 12.87, "film's_density_g/cm³": 5.26}, "charge": "+1", "hydrogen_is": "a hydroxyl", "atoms_within_4_Å_of_the_defect_or_described_below,_by_their_numbers_in_this_cell,_xyz_in_Å": "H 180: 0.00 0.00 0.00; O 103: 0.71 0.28 -0.59; Ga 33: 2.30 -0.66 -0.30; O 150: -2.19 1.10 0.72; Ga 60: -0.18 0.28 -2.63; O 136: -0.64 -1.51 -2.20; O 171: -1.67 1.10 -1.98; Ga 45: -2.96 0.48 -0.80; O 162: 2.53 -1.40 1.40; O 178: -0.24 -2.97 1.20; Ga 7: -1.44 2.83 0.70; Ga 15: 1.06 -2.26 2.15; O 73: 2.75 1.52 1.08; Ga 5: 1.82 2.86 0.16; O 145: 2.27 -2.07 -1.50; O 176: 0.30 3.37 1.00; O 122: 1.59 0.66 -3.17; Ga 36: 0.75 -2.69 -2.38; O 157: -3.29 -1.24 -1.11; O 92: 1.46 3.02 -1.60; O 110: 0.76 1.70 3.31; Ga 46: -0.33 0.40 3.79; O 134: -2.83 -2.00 1.65; O 156: 0.56 -1.28 3.60; O 146: 3.72 0.39 -1.02", "atoms": [{"line": "O 1s of atom 103", "is": "a hydroxyl's O", "neighbours_(and_how_many_O_each_metal_has)": "Ga at 1.87 Å (4 O), Ga at 2.22 Å (5 O); H at 0.969 Å", "from_the_defect_Å": 0.97, "in_the_perfect_film": "Ga at 1.84 Å (4 O), Ga at 1.99 Å (4 O), Ga at 2.03 Å (5 O)", "moved_from_there_Å": 0.34, "initial-state_shift_in_r²SCAN_eV": 0.89, "of_which_the_change_from_the_perfect_film_eV": 1.03, "shift_with_the_hole_eV": {"r²SCAN": 1.49, "LAK": 1.61, "HSE06": 1.52}}, {"line": "Ga 2p of atom 33", "is": "the most changed metal within 4 Å", "neighbours": "O at 1.85, 1.87, 1.87 and 1.90 Å; nearest metal Ga at 2.97 Å", "from_the_defect_Å": 2.41, "in_the_perfect_film": "O at 1.84, 1.87, 1.89 and 1.93 Å; nearest metal Ga at 2.97 Å", "moved_from_there_Å": 0.09, "initial-state_shift_in_r²SCAN_eV": 0.65, "of_which_the_change_from_the_perfect_film_eV": 0.24, "shift_with_the_hole_eV": {"r²SCAN": 0.7, "LAK": 0.72, "HSE06": 0.72}}], "other_atoms_within_4_Å": {"columns": "the atom (and its neighbours), its distance from the defect in Å, its initial-state shift in r²SCAN, and the change in that from the perfect film, in eV", "rows": ["O 150 (Ga3) 2.55 0.09 0.21", "Ga 60 (5 O) 2.65 0.34 0.08", "O 136 (Ga3) 2.75 0.32 0.01", "O 171 (Ga3) 2.82 0.01 0.09", "Ga 45 (4 O) 3.11 -0.14 0.09", "O 162 (Ga3) 3.21 0.65 0.10", "O 178 (Ga2) 3.21 -1.05 0.04", "Ga 7 (4 O) 3.25 -0.10 0.13", "Ga 15 (4 O) 3.30 0.02 0.00", "O 73 (Ga3) 3.33 0.74 0.27", "Ga 5 (4 O) 3.39 0.23 0.18", "O 145 (Ga3) 3.42 0.40 0.04", "O 176 (Ga3) 3.53 0.27 0.16", "O 122 (Ga3) 3.61 0.59 0.20", "Ga 36 (4 O) 3.67 0.28 0.02", "O 157 (Ga3) 3.69 -0.23 -0.02", "O 92 (Ga3) 3.72 -0.01 0.29", "O 110 (Ga2) 3.79 -1.02 0.06", "Ga 46 (4 O) 3.83 -0.59 0.01", "O 134 (Ga3) 3.83 -0.77 -0.04", "O 156 (Ga3) 3.86 -0.37 0.03", "O 146 (Ga3) 3.87 0.92 0.24"]}, "initial-state_shifts_in_r²SCAN_of_the_cell's_107_O_other_than_a_hydroxyl's": {"mean_change_from_the_perfect_film_of_the_15_within_4_Å_eV": 0.11, "greatest_eV": {"here": 1.42, "at_the_same_sites_in_the_perfect_film": 1.3}, "number_over_+0.8_eV": {"here": 2, "at_the_same_sites_in_the_perfect_film": 1}}, "rough_addition_to_the_shifts_beside_the_defect_if_it_were_alone,_with_no_background_or_free_carriers,_as_a_point_charge_in_the_film's_calculated_static_permittivity_eV": 0.23, "mean_seconds_for_one_hole_on_16_vCPUs,_with_the_last_two_starting_from_r²SCAN's_orbitals": {"the start in PBEsol": 368, "r²SCAN": 450, "LAK": 361, "HSE06": 3068}, "run_times": ["r²SCAN ground state, with core levels and field gradients, in VASP, 2 runs (180 to 181 atoms): 530 to 764 s each on 16 vCPUs (AMD EPYC, Intel Xeon).", "single points with a core hole in r²SCAN, then LAK, then HSE06, in VASP, 2 runs (181 atoms): 4,233 to 4,269 s each on 16 vCPUs (AMD EPYC, Intel Xeon).", "LAK ground state, with core levels and field gradients, in VASP (181 atoms): 805 s on 16 vCPUs (AMD EPYC).", "HSE06 ground state, with core levels and field gradients, in VASP (181 atoms): 3,841 s on 16 vCPUs (AMD EPYC)."]}